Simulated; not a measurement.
{"formula": "PbS", "space_group": "Fm-3m", "property": "a dopant's or impurity's charge states, levels and formation energy", "of": {"defect": "Sc on Pb's site"}, "series": ["Guests on Pb's site in PbS (Fm-3m)", "Sc on Pb's site in different crystals"], "results": {"r²SCAN+rVV10": {"method": {"name": "r²SCAN+rVV10 supercell at one k-point, searched from several starting structures in PBEsol, corrected for its size, and set against HSE06's band edges, with the energies of the states that are stable or nearly so from a larger supercell of 128 atoms at four k-points", "program": "VASP 6.6.1 for the supercells and the alignment of the band edges, and our DFT code for the host's permittivities, gap in HSE06 and competing phases, with our own scripts for the search, the relaxations and the size correction", "known_error": "As it's run here, 16 levels of single donors were 0.12 eV from measured ones on average, or 39% of their mean depth. It gave no value for 4 more, which may be the harder ones. For impurities of all sorts it missed our pass mark in Ge, since it lacked over a fifth of the levels and it often mistook the change from one guest to another: 29 levels were 24% of the gap off on average, and mostly too high. The tests of the method as it's run here weren't blind: the calculation, and our rules for which values count, were refined after results on those cases had been seen, though nothing was fitted to them. With earlier builds and no larger supercell, a blind test missed our pass mark on 20 donors, whose depths were 0.15 eV from measured ones on average (75% of the mean depth). Formation energies were checked only for 8 interstitial 3d metals in Si, and were 0.43 eV (16%) from measured ones on average, and mostly too low.", "formation_energies": "They are VASP's, all lowered by 0.02 eV, which is our DFT code's difference from it on single points at a charge of +1, each with its own elements. That is because VASP's PAW files here are lighter."}, "values": {"host_band_gap_in_HSE06_eV": 0.8, "stable_charges": [1, 0], "further_charges_may_be_stable": true, "transition_levels": [{"charges": "+1/0", "rests_on": "a hydrogen-like model with r²SCAN's band mass", "above_valence_band_eV": 0.8, "below_conduction_band_eV": 0.0, "kind": "shallow donor"}], "formation_energy_with_fermi_level_at_valence_band_top_eV": {"+1": -0.32, "0": 0.48}, "formation_energy_with_fermi_level_in_mid_gap_eV": 0.08, "growth_for_these_energies": {"favours_the_defect": "most", "chemical_potentials_from_elements_at_0_K_eV": {"Sc": -3.59, "Pb": 0.0}, "in_equilibrium_with": ["elemental Pb", "solid PbSc₂S₄ from the Materials Project"]}}, "bader_charges": {"method": "Bader's partition of r²SCAN+rVV10's density in our DFT code, on VASP's structures and spins, in units of e. They are usually much smaller than formal charges.", "by_the_cell's_charge": {"+1": {"guest": 1.88, "atom_that_it_replaces": 1.06, "nearest_neighbours": [{"element": "S", "count": 6, "mean_charge": -1.12, "in_the_perfect_crystal": -1.06}]}}}, "second_code": {"method": "Our DFT code repeated the stable states in r²SCAN+rVV10 as single points on VASP's structures and spins, with its own PAW files and its own energies of the elements. It then searched each for a lower electronic state, with the spin free and the atoms held. The structures, the band edges, any change in a larger supercell and any hydrogen-like estimate are taken from the first calculation, so those aren't checked.", "formation_energy_from_the_elements_in_mid_gap": {"VASP_eV": -3.48, "dft_eV": -3.5, "difference_as_percent": -0.6}, "search_by_charge": {"+1": "It found no state more than 0.05 eV lower."}}}, "HSE06": {"method": {"name": "HSE06 supercell at one k-point, with the atoms relaxed from where r²SCAN+rVV10 left them after a search in PBEsol, and corrected for its size, with r²SCAN+rVV10's changes of energy in a larger supercell of 128 atoms at four k-points", "program": "Our DFT code, after the semilocal runs in VASP 6.6.1, with our own scripts for the search, the relaxations and the size correction", "known_error": "As it's run here, 19 levels of single donors were 0.10 eV from measured ones on average, or 32% of their mean depth. It gave no value for 1 more, which may be the harder ones. For impurities of all sorts it missed our pass mark in Ge, since it lacked over a fifth of the levels and it often mistook the change from one guest to another: 30 levels were 24% of the gap off on average, and mostly too high. The tests of the method as it's run here weren't blind: the calculation, and our rules for which values count, were refined after results on those cases had been seen, though nothing was fitted to them. With an earlier build of VASP, no larger supercell and the atoms held, a blind test missed our pass mark on 20 donors, whose depths were 0.13 eV from measured ones on average (59% of the mean depth)."}, "values": {"host_band_gap_eV": 0.8, "stable_charges": [1, 0], "further_charges_may_be_stable": true, "transition_levels": [{"charges": "+1/0", "rests_on": "a hydrogen-like model with r²SCAN's band mass", "above_valence_band_eV": 0.8, "below_conduction_band_eV": 0.0, "kind": "shallow donor"}]}}, "DD-RSH-CAM": {"method": {"name": "DD-RSH-CAM supercell at one k-point, with the atoms relaxed from where r²SCAN+rVV10 left them after a search in PBEsol, and corrected for its size, with r²SCAN+rVV10's changes of energy in a larger supercell of 128 atoms at four k-points", "program": "Our DFT code, after the semilocal runs in VASP 6.6.1, with our own scripts for the search, the relaxations and the size correction", "known_error": "As it's run here, 20 levels of single donors were 0.15 eV from measured ones on average, or 50% of their mean depth, and mostly too deep. For impurities of all sorts it missed our pass mark in Ge, since it lacked over a fifth of the levels and it often mistook the change from one guest to another: 30 levels were 23% of the gap off on average, and mostly too high. The tests of the method as it's run here weren't blind: the calculation, and our rules for which values count, were refined after results on those cases had been seen, though nothing was fitted to them. With an earlier build of VASP, no larger supercell and the atoms held, a blind test missed our pass mark on 17 donors, whose depths were 0.19 eV from measured ones on average (79% of the mean depth)."}, "values": {"host_band_gap_eV": 0.59, "stable_charges": [1, 0], "further_charges_may_be_stable": true, "transition_levels": [{"charges": "+1/0", "rests_on": "a hydrogen-like model with r²SCAN's band mass", "above_valence_band_eV": 0.59, "below_conduction_band_eV": 0.0, "kind": "shallow donor"}]}}}, "agreement": "The functionals r²SCAN+rVV10, HSE06 and DD-RSH-CAM agree that this defect can turn positive (a donor level), and that it is stable at a charge of +1 and 0. A level counts here however deep it is, and needn't dope the crystal. Further charges may be stable in each. The one level that can be compared is (+1/0): r²SCAN+rVV10, HSE06 and DD-RSH-CAM make it shallow by the same hydrogen-like model, and differ by under 1% of the gap. These results aren't independent: the hybrids start from r²SCAN+rVV10's structures and spins, or from each other's, and try no other charge, and r²SCAN+rVV10 takes HSE06's band edges.", "formation_energy_from_the_elements_in_mid_gap": {"about": "The guest comes from its element at 0 K, and any atom that it replaces returns to its own, so no compound limits their chemical potentials. The Fermi level is in the middle of HSE06's gap, and each method has its own lowest charge there. The elements have r²SCAN's structures and magnetic orders in each method, but for weak moments and moves worth under 0.05 eV, and any change that r²SCAN found in a larger supercell is added in each. Unless it's noted otherwise, the r²SCAN and rev-vdW-DF2 values are VASP's, shifted by our DFT code's difference from it on single points in r²SCAN. The HSE06 value comes from the same code and supercells as its levels, with no dispersion forces. The rev-vdW-DF2 value comes from single points in VASP on r²SCAN's structures and spins, at each charge within 0.5 eV of the lowest in r²SCAN. HSE06's and rev-vdW-DF2's formation energies haven't been checked against measurements. HSE06's value rests on elemental Sc, and a hybrid is poorly suited to a metal with partly filled d bands.", "r²SCAN+rVV10": {"program": "VASP, shifted towards our DFT code", "charge": 1, "energy_eV": -3.5}, "HSE06": {"program": "our DFT code", "charge": 1, "energy_eV": -3.73, "by_charge_with_fermi_level_at_valence_band_top_eV": {"+1": -4.13}}, "rev-vdW-DF2": {"program": "VASP, shifted towards our DFT code", "charge": 1, "energy_eV": -3.22}, "agreement": {"on_the_sign": "they agree", "spread_eV": 0.51, "spread_as_percent_of_the_mean_size": 15}}, "explaining_quantities": {"about": "These are for the first supercell, and the charges that came out stable, except those whose energy is only an estimate. Each functional relaxes from the last one's structure, and stops once it's predicted to gain under 8 meV more (16 in r²SCAN, after its first step), so distances may be a few hundredths of an Å off its own minimum, or still the last one's. One k-point can split bonds that should be equal, by as much as 6% for a soft centre in a narrow gap, and so a splitting of that size doesn't show a real distortion. A guest's move off its site may be false too. Orbitals are Kohn–Sham ones at the supercell's one k-point, which misses the band edges, and count from that functional's own valence-band top with no correction for the cell's charge, so they aren't transition levels. The nearest atoms needn't all be bonded.", "host_band_edges_on_r²SCAN+rVV10's_structure_with_the_mean_potentials_aligned": {"r²SCAN+rVV10": {"valence_band_top_eV": 0.0, "conduction_band_bottom_eV": 0.6}, "HSE06": {"valence_band_top_eV": -0.15, "conduction_band_bottom_eV": 0.66}}, "host_static_permittivity_in_r²SCAN_principal_values": [217.1, 217.1, 217.1], "r²SCAN+rVV10": {"moments_and_shares": "within VASP's atomic spheres", "nearest_atoms_of_the_replaced_atom_Å": {"S": [2.97, 2.97, 2.97, 2.97, 2.97, 2.97]}, "by_charge": {"+1": {"nearest_atoms_Å": {"S": [2.64, 2.65, 2.69, 2.69, 2.69, 2.7]}, "guest_off_its_site_Å": 0.01, "largest_move_of_a_host_atom_Å": 0.33, "the_cell's_moment_μB": 0, "highest_filled_orbital": {"eV": -0.45, "percent_on_the_guest": 2}, "lowest_empty_orbital": {"eV": 0.95, "percent_on_the_guest": 1}}}}, "HSE06": {"moments_and_shares": "Hirshfeld's and Voronoi's, in our DFT code", "nearest_atoms_of_the_replaced_atom_Å": {"S": [2.97, 2.97, 2.97, 2.97, 2.97, 2.97]}, "by_charge": {"+1": {"nearest_atoms_Å": {"S": [2.62, 2.62, 2.67, 2.67, 2.67, 2.67]}, "guest_off_its_site_Å": 0.0, "largest_move_of_a_host_atom_Å": 0.36, "the_cell's_moment_μB": 0, "highest_filled_orbital": {"eV": -0.5, "percent_on_the_guest": 1}, "lowest_empty_orbital": {"eV": 1.2, "percent_on_the_guest": 1}}}}, "DD-RSH-CAM": {"moments_and_shares": "Hirshfeld's and Voronoi's, in our DFT code", "nearest_atoms_of_the_replaced_atom_Å": {"S": [2.97, 2.97, 2.97, 2.97, 2.97, 2.97]}, "by_charge": {"+1": {"nearest_atoms_Å": {"S": [2.61, 2.62, 2.67, 2.67, 2.67, 2.67]}, "guest_off_its_site_Å": 0.0, "largest_move_of_a_host_atom_Å": 0.36, "the_cell's_moment_μB": 0, "highest_filled_orbital": {"eV": -0.53, "percent_on_the_guest": 1}, "lowest_empty_orbital": {"eV": 1.0, "percent_on_the_guest": 1}}}}}, "structure": {"host": {"relaxed_in": "r²SCAN+rVV10", "relaxed_by": "our DFT code", "cell": {"a": 5.942}, "sites": [["Pb", "4a", 0, 0, 0], ["S", "4b", 0.5, 0.5, 0.5]], "starting_structure": "a measured one from the Crystallography Open Database"}, "defect_in_r²SCAN+rVV10": {"supercell_vectors_Å": [[8.913, 0.0, -8.913], [0.0, 8.913, -8.913], [8.913, 8.913, 0.0]], "the_16_nearest_atoms_from_the_guest_by_charge_Å": {"+1": [["S", 0.0, 2.64, 0.01], ["S", -0.01, -2.65, 0.0], ["S", 2.69, 0.01, 0.01], ["S", -0.01, 0.01, 2.69], ["S", -2.69, 0.01, 0.01], ["S", -0.01, 0.0, -2.7], ["Pb", -0.01, -2.95, -2.93], ["Pb", 2.95, -2.95, 0.02], ["Pb", -0.01, 2.96, -2.93], ["Pb", -2.95, -2.96, 0.0], ["Pb", 2.94, 2.97, 0.01], ["Pb", 2.96, 0.01, -2.95], ["Pb", 0.01, -2.95, 2.96], ["Pb", -2.95, 2.97, 0.01], ["Pb", 0.0, 2.97, 2.95], ["Pb", -2.98, 0.0, -2.96]]}}}, "notes": {"on all the methods": ["Charges from +1 to −1 were calculated, in a supercell of 54 atoms whose images lie 12.6 Å apart. There, at one mean-value k-point, away from Γ, VASP relaxed 13 defect structures with PBEsol, and then, with r²SCAN+rVV10, the best at each charge that the defect held. A relaxation stops, often at its first step in the second functional, once it is predicted to gain under 4 meV more in the first or 8 meV in the second (16 after its first step), and that gain is counted. One that runs out of steps may have up to 50 meV left. The size correction (after Kumagai and Oba) uses a static permittivity of over 200. Of the structures in PBEsol, 4 began from random distortions, at a charge of +1. Where PBEsol left other forms near the best there, the lowest few were relaxed in r²SCAN+rVV10 too. That stage found no clearly lower state that is counted.", "Only the nearest neighbours are listed, so longer bonds may be left out.", "Every value leaves out spin–orbit coupling, which in r²SCAN+rVV10 narrows the host's gap by 0.48 eV (82%).", "The host was relaxed with its symmetry kept. On a coarser k-mesh that both codes took, VASP's gap with the supercell's PAW files differs from our DFT code's in HSE06 by +0.011 eV (+1.4%), and in DD-RSH-CAM by +0.051 eV (+8.7%). The conduction-band bottom is set by our DFT code's gap, so depths below it from VASP's cells would change by as much against VASP's own.", "DD-RSH-CAM's share of exact exchange comes from the electronic permittivity in r²SCAN, and wasn't made self-consistent. Fitted to the screening in the random-phase approximation on r²SCAN's bands, its inverse range is 1.22 Å⁻¹.", "Spin–orbit coupling closes the host's gap in r²SCAN, or nearly does, and may invert its bands, so that gap's change may understate how far the edges move.", "The search can still miss a lower structure. In 91 settled defects of a random sample, twelve further random starting structures at each charge that they held lowered the least energy at some Fermi level by over 0.1 eV in 11, in r²SCAN's first supercell. The median of those falls was 0.4 eV (17% of the gap), and the largest 1.9 eV. Counting unstable charges too, 27 of 424 states fell by over 0.1 eV. This record's values include no such further random structures.", "To scale any error here, 0.1 eV is 12% of this crystal's gap in HSE06. The tests and other runs of ours that the methods' notes cite mostly used earlier builds of the programs."], "on r²SCAN+rVV10": ["Aligned by the mean electrostatic potential, HSE06's valence-band top lies 0.15 eV below r²SCAN+rVV10's, and its conduction-band bottom 0.06 eV above r²SCAN+rVV10's, whose gap is 0.60 eV with the supercell's settings. Unless it is said below, a deep level stays put while those edges move, so its depth changes by that edge's shift.", "With r²SCAN+rVV10, VASP also relaxed the states that are stable or nearly so in a larger supercell, of 128 atoms whose images lie 16.8 Å apart, and corrected them likewise. That changed their energies by +0.06 eV at +1. In that cell they and the perfect crystal were last relaxed with four k-points in place of one, which by itself changed their energies by up to 0.04 eV. The results include those changes, while the structures are the first cell's. Any other charge takes the change of the nearest one that was repeated. Counting from the valence-band top, the first cell alone gave (+1/0) shallow, under 0.01 eV from the conduction-band bottom by a hydrogen-like model.", "The level (+1/0) is shallow: no deeper state of its electron was found by a search that began in PBEsol, and a hydrogen-like model with a calculated band mass of 0.19 free-electron masses binds it by under 0.01 eV.", "At a charge of +1, it has 6 S at 2.64 to 2.70 Å, where Pb had 6 S at 2.97 Å.", "Where Sc has a partly filled d or f shell, its levels are less sure, since r²SCAN misplaces such a shell. At a charge of −1 the extra electrons spread widely from each of the search's usual starting structures that settled in PBEsol, whose conduction band lies too low. So three distorted starting structures were relaxed again at a k-point where that band lies 1.00 eV higher. None gave a settled structure with those electrons localised in the gap. A DX centre isn't ruled out.", "With the Fermi level less than 0.32 eV above the valence-band top its energy is below zero, so it would form until it had pushed the Fermi level back.", "The chemical potentials rest on energies at 0 K in r²SCAN+rVV10, by our DFT code, of the elements, the host and any competing phases, each relaxed within its symmetry and searched for lower magnetic states in small cells. Those phases were picked from lists of known and predicted crystals by earlier calculations and learned potentials' estimates, so one may have been missed. Unmeasured cells that seem to be only the host with a little of the guest weren't counted."], "on HSE06": ["Our DFT code then relaxed the perfect cell and two of the defect's structures in HSE06, on the same lattice but without dispersion forces. The perfect cell's atoms hardly moved. The valence-band top is the perfect cell's highest level, moved by HSE06's step from its k-point to the true top, and the gap of 0.8 eV is HSE06's by our DFT code.", "At each structure's end our DFT code searched for a lower electronic state, with the net spin free. The atoms were held in that search, so it can miss a state that is lower only once they have moved. For the states that count it found none more than 0.03 eV lower.", "With r²SCAN+rVV10, VASP also relaxed the states that are stable or nearly so in a larger supercell, of 128 atoms whose images lie 16.8 Å apart, and corrected them likewise. That changed their energies by +0.06 eV at +1. In that cell they and the perfect crystal were last relaxed with four k-points in place of one, which by itself changed their energies by up to 0.04 eV. HSE06 wasn't run in that cell, and its energies at those charges are given the same changes. Any other charge takes the change of the nearest one that was repeated.", "As the Fermi level rises through the gap, the defect's charge goes from +1 to 0. (+1/0) is shallow: no deeper state of its electron was found, and a hydrogen-like model with a calculated band mass of 0.19 free-electron masses binds it by under 0.01 eV. No negative state was found to be stable in the gap.", "Counting from the valence-band top, the study from r²SCAN+rVV10's energies, in the same gap, has (+1/0) shallow, under 0.01 eV from the conduction-band bottom by a hydrogen-like model.", "At a charge of +1, it has 6 S at 2.62 to 2.67 Å, where Pb had 6 S at 2.97 Å.", "In HSE06 some of the charge is in a band at a charge of 0, so that state is left out.", "The defect's own relaxation in HSE06 gained 0.02 eV at +1.", "Where Sc has a partly filled d or f shell, its levels are less sure, since its starting structures and spins come from semilocal functionals, and a hybrid too can misplace such a shell. At a charge of −1 the extra electrons spread widely from each of the search's usual starting structures that settled in PBEsol, whose conduction band lies too low. So three distorted starting structures were relaxed again at a k-point where that band lies 1.00 eV higher. None gave a settled structure with those electrons localised in the gap. A DX centre isn't ruled out.", "These further numbers aren't settled. A state at a charge of 0 isn't counted, since some of the charge is in a band. If it is counted, then by HSE06's own states, at +1 and 0, (+1/0) lies 0.27 eV inside the conduction band. The energy of so spread an electron depends on the cell. At its one k-point, the perfect crystal's lowest empty level lies 0.35 eV above the conduction-band bottom, and the electron gains up to 0.09 eV by exchange with itself.", "A shallow level's depth isn't the hybrid's own, since the model takes the mass and permittivity that the study in r²SCAN used."], "on DD-RSH-CAM": ["Our DFT code then relaxed the perfect cell and two of the defect's structures in DD-RSH-CAM, on the same lattice but without dispersion forces. The perfect cell's atoms hardly moved. The valence-band top is the perfect cell's highest level, moved by DD-RSH-CAM's step from its k-point to the true top, and the gap of 0.6 eV is DD-RSH-CAM's by our DFT code. DD-RSH-CAM's share of exact exchange falls from 100% at short range to 7% at long range, which is the inverse of the crystal's electronic permittivity, and is half way between at 0.4 Å.", "At each structure's end our DFT code searched for a lower electronic state, with the net spin free. The atoms were held in that search, so it can miss a state that is lower only once they have moved. For the states that count it found none more than 0.03 eV lower.", "With r²SCAN+rVV10, VASP also relaxed the states that are stable or nearly so in a larger supercell, of 128 atoms whose images lie 16.8 Å apart, and corrected them likewise. That changed their energies by +0.06 eV at +1. In that cell they and the perfect crystal were last relaxed with four k-points in place of one, which by itself changed their energies by up to 0.04 eV. DD-RSH-CAM wasn't run in that cell, and its energies at those charges are given the same changes. Any other charge takes the change of the nearest one that was repeated.", "As the Fermi level rises through the gap, the defect's charge goes from +1 to 0. (+1/0) is shallow: no deeper state of its electron was found, and a hydrogen-like model with a calculated band mass of 0.19 free-electron masses binds it by under 0.01 eV. No negative state was found to be stable in the gap.", "Counting from the valence-band top, the study from r²SCAN+rVV10's energies, in HSE06's gap of 0.8 eV, has (+1/0) shallow, under 0.01 eV from the conduction-band bottom by a hydrogen-like model.", "At a charge of +1, it has 6 S at 2.61 to 2.67 Å, where Pb had 6 S at 2.97 Å.", "In DD-RSH-CAM some of the charge is in a band at a charge of 0, so that state is left out.", "The defect's own relaxation in DD-RSH-CAM gained 0.02 eV at +1.", "Where Sc has a partly filled d or f shell, its levels are less sure, since its starting structures and spins come from semilocal functionals, and a hybrid too can misplace such a shell. At a charge of −1 the extra electrons spread widely from each of the search's usual starting structures that settled in PBEsol, whose conduction band lies too low. So three distorted starting structures were relaxed again at a k-point where that band lies 1.00 eV higher. None gave a settled structure with those electrons localised in the gap. A DX centre isn't ruled out.", "These further numbers aren't settled. A state at a charge of 0 isn't counted, since some of the charge is in a band. If it is counted, then by DD-RSH-CAM's own states, at +1 and 0, (+1/0) lies 0.27 eV inside the conduction band. The energy of so spread an electron depends on the cell. At its one k-point, the perfect crystal's lowest empty level lies 0.37 eV above the conduction-band bottom, and the electron gains up to 0.12 eV by exchange with itself.", "A shallow level's depth isn't the hybrid's own, since the model takes the mass and permittivity that the study in r²SCAN used."]}, "run_times": ["HSE06 single point, with a search for lower states, in our DFT code (54 atoms): 236 s on 8 vCPUs (AMD EPYC).", "HSE06 relaxation, with a search for lower states, in our DFT code, 3 runs (54 atoms): 85 to 671 s each on 8 vCPUs (AMD EPYC, Intel Xeon).", "HSE06 band edges of the host in our DFT code (2 atoms): 5 s on 16 vCPUs (AMD EPYC).", "DD-RSH-CAM single point, with a search for lower states, in our DFT code (54 atoms): 211 s on 8 vCPUs (AMD EPYC).", "DD-RSH-CAM relaxation, with a search for lower states, in our DFT code, 3 runs (54 atoms): 161 to 1,789 s each on 8 vCPUs (AMD EPYC, Intel Xeon).", "DD-RSH-CAM band edges of the host in our DFT code (2 atoms): 6 s on 16 vCPUs (AMD EPYC).", "HSE06 single point of a reference in our DFT code, 2 runs (1 to 2 atoms): 15 to 18 s each on 8 vCPUs (AMD EPYC).", "r²SCAN+rVV10 single point, with a search for lower states, in our DFT code, 2 runs (54 atoms): 29 to 54 s each on 8 vCPUs (AMD EPYC, Intel Xeon).", "r²SCAN+rVV10 single point of a reference in our DFT code, 2 runs (1 to 2 atoms): 2 to 11 s each on 8 vCPUs (AMD EPYC, Intel Xeon)."]}